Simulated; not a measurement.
{"formula": "Cr2(SO4)3", "space_group": "R-3", "property": "magnetic ground state among collinear orders", "method": {"name": "r²SCAN+U (U = 1 eV on Cr)", "program": "dft", "known_error": "On oxides and halides with a U in our tests, it told rightly whether a magnet has a net moment or is an antiferromagnet in 158 of 184, missed measured ordered moments by 0.3 μB on average, and gave an order to 10 of 11 that really have none. Its competing phases and elements may have used one too. Put on one zero, their energies agreed within 0.13 meV per atom in nine of ten, but about one magnetic run in fifty ended in another state."}, "notes": ["The moments are spins alone, and a site's is that within a sphere whose radius is about 0.4 of its atom's shortest bond.", "A label such as Cr1 counts that element's sites, in the structure's order.", "In our tests on oxides, the gap in r²SCAN with a U missed measured ones by 0.5 eV on average, and was about as often too wide as too narrow."], "caution": "Some of these results are doubtful; see the notes after them.", "values": {"magnetic_order": "antiferromagnetic", "kind_of_order_is_decided_in_this_method": true, "net_moment_μB_per_formula_unit": 0.0, "site_moments_μB": {"Cr1": [2.43, -2.43], "Cr2": [2.43, -2.43]}, "list_of_orders": [{"order": "the ground state's order (spins opposed in all of the Cr1–Cr2 pairs at 4.52 Å, all of the Cr2–Cr2 pairs at 4.75 Å and all of the Cr1–Cr1 pairs at 4.81 Å)", "energy_meV_per_magnetic_atom": -2.3}, {"order": "spins opposed in all of the Cr1–Cr2 pairs at 4.52 Å, 2/3 of the Cr2–Cr2 pairs at 4.75 Å and 2/3 of the Cr1–Cr1 pairs at 4.81 Å", "energy_meV_per_magnetic_atom": -1.4}, {"order": "spins opposed in all of the Cr1–Cr2 pairs at 4.52 Å, all of the Cr2–Cr2 pairs at 4.75 Å and none of the Cr1–Cr1 pairs at 4.81 Å", "energy_meV_per_magnetic_atom": -1.4}, {"order": "parallel spins", "energy_meV_per_magnetic_atom": 0}]}, "structure": {"cell": {"a": 8.139, "c": 22.098}, "sites": [["Cr", "6c", 0, 0, 0.1439], ["Cr", "6c", 0, 0, 0.3484], ["S", "18f", 0.0023, 0.2907, 0.7493], ["O", "18f", 0.0086, 0.8022, 0.1926], ["O", "18f", 0.0373, 0.2071, 0.0889], ["O", "18f", 0.0865, 0.2268, 0.7018], ["O", "18f", 0.0869, 0.2293, 0.4]], "relaxed_in": "r²SCAN+U (U = 1 eV on Cr)", "starting_structure": "a measured one from the Crystallography Open Database"}, "ground_state": {"method": "r²SCAN+U", "program": "dft", "energy_above_hull_meV_per_atom": 0}, "notes_on_the_results": {"notes": ["By their coarse meshes of k-points, the list's energies can be several meV off.", "Spins are opposed in all of the Cr1–Cr2 pairs at 4.52 Å and in all of the Cr2–Cr2 pairs at 4.75 Å. The spins form alternating (012) layers, 2.4 to 3.5 Å apart.", "This is the lowest state found from 19 collinear starts. The list's distances and energies, per Cr, are from rougher runs with fewer k-points, on the structure relaxed from parallel spins. With the full k-points, and relaxed only where that promised a gain, this state lies 2.3 meV per Cr below parallel spins. Relaxing this order promised next to no gain, so its structure is the one to which the parallel start relaxed. The list leaves out further states, from −0.6 up."]}}